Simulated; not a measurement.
{"formula": "K3PbRh3O8", "space_group": "R-3m", "property": "effective masses", "method": {"name": "r²SCAN without spin–orbit coupling or phonons, as the bare bands' conductivity masses, averaged over each edge's carriers at 300 K", "program": "The DFT code and BoltzTraP2 26.3.1"}, "notes": ["A carrier's mass is the harmonic mean over directions.", "The distance to the next band is the least at one k-point, among the states within 0.1 eV of the edge.", "Values are capped at 50 mₑ. A heavier mass is only rough, and the interpolation's noise can make it far too light.", "Coordinates of k are in the reciprocal axes of the conventional cell.", "The remaining notes are on the crystal's structure and ground state.", "In our tests on compounds of Rh, Ir, Pd, Pt or Au with oxygen or a halogen, the gap in r²SCAN was typically 30 to 50% narrower than HSE06's, which may itself be too wide."], "caution": "Some of these results are doubtful; see the notes after them.", "values": {"electron_mass_mₑ": 1.5, "electron_masses_by_direction_mₑ": {"in the ab plane": 1.8, "along c": 1.2}, "electron_density_of_states_mass_mₑ": 1.5, "effective_density_of_conduction_states_at_300_K_per_cm3": 4.5e+19, "conduction_bottom_at": "Γ", "distance_to_the_next_conduction_band_eV": 0.53, "hole_mass_mₑ": 4.5, "hole_masses_by_direction_mₑ": {"in the ab plane": 3.1, "along c": "over 50"}, "hole_density_of_states_mass_mₑ": 11, "effective_density_of_valence_states_at_300_K_per_cm3": 9.1e+20, "valence_top_at": "zone-boundary point k = (0, 0.5, 1)", "distance_to_the_next_valence_band_eV": 0.11}, "structure": {"cell": {"a": 6.375, "c": 17.827}, "sites": [["K", "9d", 0.5, 0, 0.5], ["Pb", "3a", 0, 0, 0], ["Rh", "9e", 0.5, 0, 0], ["O", "6c", 0, 0, 0.2775], ["O", "18h", 0.1554, 0.8446, 0.608]], "relaxed_in": "r²SCAN", "starting_structure": "a calculated one from the Alexandria database"}, "ground_state": {"method": "r²SCAN", "program": "dft", "energy_above_hull_meV_per_atom": 34, "magnetic_order": "none"}, "notes_on_the_results": {"notes": ["Holes, whose edge lies at the zone-boundary point k = (0, 0.5, 1): 3.10 mₑ in the ab plane and 56 along c, with a harmonic mean of 4.53. Their density-of-states mass, with all bands and valleys, is 10.9 mₑ. At the edge's own wavevector, the next band lies 0.12 eV lower. Among the states within 0.1 eV of the edge, that vertical distance falls to about 0.11 eV.", "The gap of these bands, 1.51 eV, is well under HSE06's with spin–orbit coupling, 2.55, but HSE06 can overstate the gaps of such compounds, so either may be the nearer."], "on_the_method": {"known_error": "We have no test on bands as narrow as its holes', whose masses depend strongly on the functional, and whose real carriers often hop as small polarons."}}, "run_times": {"this_property": ["r²SCAN single point with band energies (15 atoms, 4×4×4 k-mesh, bands at 40 k-points): 20 s on 4 vCPUs (Intel Xeon).", "r²SCAN single point with band energies, 4 runs (15 atoms, 4×4×4 k-mesh): from 6 s (bands at 87 k-points) to 29 s (bands at 230 k-points) on 16 vCPUs, summing to 76 s.", "BoltzTraP2, band interpolation and Boltzmann transport (15 atoms, 7 bands, 317 irreducible k-points): 8 s on 4 vCPUs (AMD EPYC).", "Together these used 22 vCPU-minutes."]}}